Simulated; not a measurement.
{"formula": "K2Pb2O3", "space_group": "I2_13", "property": "electric field gradients and quadrupole couplings", "method": {"name": "r²SCAN", "program": "dft", "known_error": "In our tests on 74 crystals, 83 quadrupole couplings of various elements lay typically 10% from the measured ones, and within 25% four times in five, though small ones can be far off."}, "notes": ["The gradients are for atoms at rest. Vzz is the tensor's principal value of largest size. A coupling is the size of eQVzz/h, for the isotope's tabulated quadrupole moment Q (Stone, IAEA, INDC(NDS)-0833, 2021).", "Spin–orbit coupling is left out, which can move the gradients at and beside Pb. In our tests it moved some heavy elements' by next to nothing, and Bi's in Bi₂Se₃ by over half.", "We haven't compared a gradient at Pb with measurement, so the known error doesn't cover it.", "The remaining notes are on the crystal's structure and ground state.", "The gap in r²SCAN is typically 20 to 30% too narrow, by our tests.", "With spin–orbit coupling a gap in r²SCAN is usually too narrow, so it needn't be nearer the real one than the gap without."], "caution": "The crystal's structure or ground state is in some doubt; see the notes after the results.", "values": {"sites": {"K": {"Vzz_1e21_V_per_m2": 0.94, "asymmetry": 0.0, "Vzz_axis": "along ⟨111⟩", "isotope": "39K", "quadrupole_coupling_size_MHz": 1.37, "highest_NQR_line_MHz": 0.687}, "Pb": {"Vzz_1e21_V_per_m2": -30.4, "asymmetry": 0.0}, "O": {"Vzz_1e21_V_per_m2": 9.49, "asymmetry": 0.06, "isotope": "17O", "quadrupole_coupling_size_MHz": 5.88, "highest_NQR_line_MHz": 1.76}}}, "structure": {"cell": {"a": 8.45}, "sites": [["K", "8a", 0.0239, 0.0239, 0.0239], ["Pb", "8a", 0.2567, 0.2567, 0.2567], ["O", "12b", 0.2858, 0, 0.25]], "relaxed_in": "r²SCAN", "starting_structure": "a measured one from the Crystallography Open Database"}, "ground_state": {"method": "r²SCAN", "program": "dft", "energy_above_hull_meV_per_atom": 0, "magnetic_order": "none"}, "notes_on_the_results": {"notes": ["Among the atoms of K, Vzz lies along 4 different directions.", "The remaining notes are on the crystal's structure and ground state.", "Learned potentials relaxed some other structures of this formula and put them higher, and DFT didn't calculate them, so one may still be lower."]}, "run_times": {"this_property": ["r²SCAN single point with electric field gradients (14 atoms, 5×5×5 k-mesh): 8 s on 4 vCPUs (AMD EPYC)."]}}